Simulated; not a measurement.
{"fragment": "HCl", "formula": "HCl", "covered_by": "Si*, 16 in the cell, or 10.1 a nm²", "face": "PtSi(011)", "about": "Part of a network of reactions for the thermal atomic layer deposition of PtSi on itself. The slab was cut from the crystal at rev-vdW-DF2's lattice (a = 5.657, b = 3.626, c = 5.967 Å), and is 8.2 Å thick, with its lowest 50% of atoms held and Si outermost. In rev-vdW-DF2 it had the lowest surface energy of 37 endings of 9 low-index faces that aren't polar, each in its smallest cell, at chemical potentials midway between those of the film's equilibria with its two neighbouring solids. In rev-vdW-DF2's tests of this slab with Cl, CO and an adatom, a finer k-mesh than the energies' moved an energy of adsorption by up to 0.02 eV (1.4%), and more held layers by 0.11 eV (9.7%), where the percentages are of those energies' mean size.", "method": "Plane-wave PAW DFT in our DFT code. rev-vdW-DF2 made the structures and vibrations, from starts that learned potentials proposed, and r²SCAN+rVV10, optB88-vdW and RPBE are single points on those structures. optB88-vdW is close kin to rev-vdW-DF2, so their agreement shows little. RPBE has no dispersion, so it binds large fragments too weakly, to the slab and to each other. A star marks what is adsorbed. Energies are electronic, with no zero-point energy unless they say so. PET-MAD ran with D3 dispersion. The slab is Pt48Si48, with its lowest 48 atoms held, in a cell of 1.58 nm² by 25 Å, with a dipole correction. Its k-mesh is 2×2 shifted for structures and 2×2 shifted for energies, which are extrapolated from a Gaussian smearing of 0.2 eV. Each energy had a search for lower electronic states. rev-vdW-DF2's also tested for a magnet, and the other methods have spin only where it found one. In a bond or a structure the slab's atoms are marked (s) and the layer's (l), and z is from the slab's highest atom under the layer alone. Atoms count as bonded within 1.22 times the sum of their covalent radii plus 0.1 Å, and hollows of different stacking aren't told apart. Wavenumbers are with the slab held still, so by the reduced mass the stretch of a bond to one of its atoms is too low, by up to about half where that atom is much the lighter. The layer is held still too, so the stretch of a heavy atom's bond to one of its light atoms can be several times too low. The layer serves as the surface. Its atoms stay near their places in the lowest arrangement found in which all touch the slab, and none of the slab's moves by over about 1.8 Å. Each energy is taken against that layer alone. Whatever the equation names is added to the whole layer. Whether such a layer would form, or last at a process's temperature, isn't tested here.", "the_layer_alone_in_rev-vdW-DF2": {"copies_by_their_bonds": {"Si to 2 Pt and 1 Si": 7, "Si to 1 Pt and 1 Si": 6, "Si to 1 Pt": 1, "Si to 1 Pt and 2 Si": 1, "Si to 2 Pt": 1}, "contacts_of_bonding_length_between_copies": {"Si–Si": 17}}, "known_errors": ["Against 9 binding energies of H, O and small molecules on Ru, Rh and Ir, derived from measurements, the mean absolute error was 0.33 eV (29% of the mean size) in rev-vdW-DF2, 0.49 (43%) in r²SCAN+rVV10, 0.33 (29%) in optB88-vdW and 0.29 (25%) in RPBE. In rev-vdW-DF2, all of them were too strong. RPBE's error is mostly that of NH₃ and two alkanes, which it binds too weakly or not at all. In rev-vdW-DF2, 7 differences between them of over 0.2 eV (0.61 on average) were 25% off, and 100% had the right sign. So rev-vdW-DF2 missed our pass mark (0.2 eV and 25%, with differences under 50% off and 85% right in sign). Trends between faces are barely tested. No measured case had a halogen, a precursor or a large ligand, or was on Mo or a compound.", "That check is of clean faces. Among spectators only two values were checked, water's binding among O on Ru and CO's barrier to burning among O on Rh (with 0.44 of a layer, against the measured 0.5), and the mean absolute error was 0.18 eV (20% of the mean size) in rev-vdW-DF2, 0.33 (37%) in r²SCAN+rVV10, 0.18 (21%) in optB88-vdW and 0.27 (30%) in RPBE. These are too few for a pass.", "A lower arrangement may exist. A fragment that is no step's reactant has seldom had such a start.", "Of 161 random states and tops on covered faces, a search twice as long from another seed found one lower by over 0.1 eV for 29 (18%), by 1.12 eV at most, and only a higher one for 25. It found one for 1 of the 2 that had none.", "In 14 random cases with no spin in the narrower cells, VASP's r²SCAN+rVV10 gave the saddles' heights over their two ends within 0.008 eV of this program's on average (1.0% of their mean size), and 0.04 eV at worst."], "search": "The learned potential PET-MAD relaxed 32 starts, and then 16 changes to the lowest. Another learned potential relaxed the lowest again, with more starts. DFT relaxed 5 of the proposed structures.", "reaction": "HCl(g) → HCl*", "its_energy_eV": {"covered": {"rev-vdW-DF2": -0.34, "r²SCAN+rVV10": -0.35, "optB88-vdW": -0.37, "RPBE": 0.0, "range": "0.37 eV, 140% of their mean size (0.03 eV without RPBE)", "signs": "too near zero to tell"}, "clean": {"rev-vdW-DF2": -0.24, "r²SCAN+rVV10": -0.26, "optB88-vdW": -0.28, "RPBE": 0.05}}, "rise_from_the_clean_face_eV": {"rev-vdW-DF2": -0.1, "r²SCAN+rVV10": -0.09, "optB88-vdW": -0.09, "RPBE": -0.06, "range": "0.04 eV, of values near zero (0.01 eV without RPBE)", "signs": "agree"}, "in_rev-vdW-DF2": {"bonded": "no bond to the slab", "bonded_on_the_clean_face": "no bond to the slab", "bonds_to_the_slab_Å": "none, and the nearest contact is 2.26 Å", "own_bonds_Å": {"Cl1–H2": 1.35}, "bader_charge_e": -0.12, "bader_charges_e": {"Cl1": -0.38, "H2": 0.25}, "work_function_eV": {"the_layer_alone": 4.59, "with_it": 4.79}, "wavenumbers_cm-1": "33 55 82 427 498 2023", "structure_Å": "Cl1 0.00 0.00 3.68; H2 -0.46 -1.02 2.92"}, "run_times": ["a search for a fragment's layers with the learned potential PET-MAD (124 atoms): 2,722 s on 16 vCPUs (AMD EPYC).", "anneals by molecular dynamics, and relaxations with a learned potential, and not DFT (112 atoms): 115 s on one shared H100.", "relaxations with a learned potential, and not DFT, 2 runs (112 to 114 atoms): 2 to 9 s each on one shared H100.", "rev-vdW-DF2 relaxation of a slab in our DFT code, 9 runs (112 to 114 atoms): 131 to 390 s each on 16 vCPUs (AMD EPYC, Intel Xeon).", "rev-vdW-DF2 single point on a slab in our DFT code, with a search for lower electronic states, 3 runs (112 to 114 atoms): 136 to 399 s each on 16 vCPUs (AMD EPYC, Intel Xeon).", "a search for a fragment's poses with the learned potential PET-MAD (114 atoms): 233 s on 16 vCPUs (Intel Xeon).", "r²SCAN+rVV10 single point on a slab in our DFT code, with a search for lower electronic states, 2 runs (112 to 114 atoms): 211 to 212 s each on 16 vCPUs (AMD EPYC).", "optB88-vdW single point on a slab in our DFT code, with a search for lower electronic states, 2 runs (112 to 114 atoms): 63 to 150 s each on 16 vCPUs (AMD EPYC, Intel Xeon).", "RPBE single point on a slab in our DFT code, with a search for lower electronic states, 2 runs (112 to 114 atoms): 27 to 43 s each on 16 vCPUs (AMD EPYC).", "rev-vdW-DF2 force constants of an adsorbate by finite differences in our DFT code (114 atoms): 373 s on 16 vCPUs (AMD EPYC)."]}